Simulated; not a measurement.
{"formula": "ScHfRhGa", "space_group": "P4mm", "property": "Bader charges", "method": {"name": "r²SCAN, with Bader's analysis of the density", "program": "our DFT code", "known_error": "In our tests on over 100 crystals, our DFT code's and VASP's mean charges of an element differed by 0.01 e in the median, and by about 0.3 e at most, in perchlorates, where our DFT code's match a calculation with all the electrons."}, "notes": ["A Bader charge is not an oxidation state: in a salt it's usually smaller, and in an alloy it also counts how the atoms share the space.", "Our own script averages the atoms' charges, and gives any maximum of the density on a bond between two like atoms of a non-metal or metalloid to those atoms.", "Electrons between the atoms, as in an electride, count as an atom's unless the density has a maximum there.", "The values leave out spin–orbit coupling."], "structure": {"cell": {"a": 3.32, "c": 6.449}, "sites": [["Sc", "1a", 0, 0, 0], ["Hf", "1a", 0, 0, 0.4828], ["Rh", "1b", 0.5, 0.5, 0.2567], ["Ga", "1b", 0.5, 0.5, 0.741]], "relaxed_in": "r²SCAN", "starting_structure": "a calculated one from the Alexandria database"}, "values": {"mean_charges_e": {"Sc": 1.5, "Hf": 1.42, "Rh": -1.74, "Ga": -1.19}, "mean_basin_volumes_Å3": {"Sc": 11.2, "Hf": 14.5, "Rh": 23.4, "Ga": 22.0}}, "ground_state": {"method": "r²SCAN", "program": "our DFT code", "energy_above_hull_meV_per_atom": 88, "magnetic_order": "none"}, "run_times": {"this_property": ["Our DFT code, r²SCAN single point with Bader charges (4 atoms, 2,800 k-points): 32 s on 4 vCPUs (AMD EPYC)."]}}